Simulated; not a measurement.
{"formula": "PdCuAg4", "space_group": "C2/m", "property": "Bader charges", "method": {"name": "r²SCAN, with Bader's analysis of the density", "program": "our DFT code", "known_error": "In our tests on over 100 crystals, our DFT code's and VASP's mean charges of an element differed by 0.01 e in the median, and by about 0.3 e at most, in perchlorates, where our DFT code's match a calculation with all the electrons."}, "notes": ["A Bader charge is not an oxidation state: in a salt it's usually smaller, and in an alloy it also counts how the atoms share the space.", "Our own script averages the atoms' charges, and gives any maximum of the density on a bond between two like atoms of a non-metal or metalloid to those atoms.", "Electrons between the atoms, as in an electride, count as an atom's unless the density has a maximum there."], "values": {"mean_charges_e": {"Pd": -0.26, "Cu": 0.17, "Ag": 0.02}, "mean_basin_volumes_Å3": {"Pd": 17.1, "Cu": 13.1, "Ag": 16.3}}, "structure": {"cell": {"a": 4.889, "b": 8.503, "c": 4.886, "beta": 109.82}, "sites": [["Pd", "2a", 0, 0, 0], ["Cu", "2d", 0, 0.5, 0.5], ["Ag", "4g", 0, 0.3368, 0], ["Ag", "4h", 0, 0.1654, 0.5]], "relaxed_in": "r²SCAN", "starting_structure": "a calculated one from the Alexandria database"}, "ground_state": {"method": "r²SCAN", "program": "our DFT code", "energy_above_hull_meV_per_atom": 64, "magnetic_order": "none"}, "run_times": {"this_property": ["Our DFT code, r²SCAN single point with Bader charges (6 atoms, 10×10×10 k-mesh): 26 s on 4 vCPUs (AMD EPYC)."]}}